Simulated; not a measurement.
{"formula": "Rb3NbPo4", "space_group": "I-43m", "property": "refractive index and optical absorption", "method": {"name": "r²SCAN with spin–orbit coupling, by independent particles, with the shift that would give HSE06's gap without the coupling, and without excitons, local fields or phonons", "program": "dft", "known_error": "In our tests it missed 15 measured gaps of compounds of Tl, Pb or Bi by 0.4 eV on average, mostly too low, and eight refractive indices were 4% too high."}, "notes": ["Each transition is smeared by 0.1 eV, which limits how well an onset is placed.", "The remaining notes are on the crystal's structure and ground state.", "Nearly all the compounds of Po from which the hull is built are copies of like elements' compounds, so a missing competing phase is likelier than usual.", "The ground state's two gaps alone don't show whether spin–orbit coupling has inverted the bands.", "Without spin–orbit coupling, the gap in r²SCAN+rVV10 of a compound of Pb, Bi or Po can be far wider than the real one, as it is in PbTe and Bi₂Te₃.", "With spin–orbit coupling a gap in r²SCAN+rVV10 is usually too narrow, unless the bands are inverted, so it needn't be nearer the real one than the gap without."], "caution": "Some of these results are doubtful; see the notes after them.", "structure": {"cell": {"a": 8.878}, "sites": [["Rb", "6b", 0, 0.5, 0.5], ["Nb", "2a", 0, 0, 0], ["Po", "8c", 0.1769, 0.1769, 0.1769]], "relaxed_in": "r²SCAN+rVV10", "starting_structure": "a guess, made by putting other elements into another crystal's structure, with its cell estimated from like compounds, by learned potentials and a fit to DFT's volumes"}, "values": {"refractive_index_at_long_wavelengths": 2.68, "electronic_permittivity": 7.16, "refractive_index_at_589_nm": 2.62, "abbe_number": null, "onset_of_direct_absorption_at_1_per_μm_eV": 1.0, "onset_above_band_gap_eV": 0.0, "onset_of_direct_absorption_at_10_per_μm_eV": 1.7, "direct_absorption_at_589_nm_per_μm": 19, "efficiency_of_an_ideal_solar_cell_0.5_μm_thick_by_direct_absorption_percent": 31.0}, "ground_state": {"method": "r²SCAN+rVV10", "program": "dft", "energy_above_hull_meV_per_atom": 31, "magnetic_order": "none"}, "notes_on_the_results": {"notes": ["Every transition is moved up by 0.36 eV, which without the coupling would make the least direct gap 1.45 eV, as in HSE06. The coupling narrows r²SCAN's least direct gap by 0.45 eV, to 0.64 eV, which the shift makes 1.00 eV. It narrows r²SCAN's band gap by 0.46 eV, and the same change turns the 1.45 eV in HSE06 into 1.00 eV.", "Up to 8 eV, the mean ε₂, smoothed by 0.1 eV, has peaks of 4.8 at 2.0 eV, 7.3 at 2.9 eV, 8.1 at 3.6 eV and 5.9 at 5.3 eV.", "Light of 589 nm lies above the direct gap, so the index there is the real part of a complex one, which we haven't tested and which can change fast with the wavelength. The index doesn't rise from 656 nm to 486, where it is 2.91 and 2.76, so it has no Abbe number.", "Sunlight (AM1.5G) offers 48.4 mA/cm² above the band gap of 1.00 eV, of which a film 500 nm thick on a mirror, with no reflection at its front, absorbs 47.7. With only the radiative loss of a perfect absorber with that gap, a film's efficiency would be 31.0%.", "Without the coupling, by the same functional and shift, absorption would reach 1 per μm at 1.45 eV, which is at its band gap of 1.45 eV; at 589 nm the absorption would be 15 per μm and the index 3.09; a film's efficiency would be 32.3%."]}, "run_times": {"this_property": ["r²SCAN single point, 2 runs (8 atoms): 10 s (3×3×3 k-mesh) and 16 s (5×5×5 k-mesh) on 4 vCPUs (Intel Xeon).", "r²SCAN single point with band energies, 2 runs (8 atoms, 3×3×3 k-mesh): 12 s (bands at 2 k-points) and 24 s (bands at 20 k-points) on 4 vCPUs (Intel Xeon).", "HSE06 single point (8 atoms, 4×4×4 k-mesh): 41 s on 16 vCPUs (Intel Xeon).", "r²SCAN+SOC single point with band energies (8 atoms, 3×3×3 k-mesh, with a search for the band edges over many further k-points): 1.8 min on 16 vCPUs (Intel Xeon).", "r²SCAN+SOC single point with independent-particle optics (8 atoms, 5×5×5 k-mesh, 25×25×25 k-mesh for the optics, 126 empty bands): 77 min on 32 vCPUs (Intel Xeon).", "r²SCAN single point with independent-particle optics (8 atoms, 5×5×5 k-mesh, 25×25×25 k-mesh for the optics, 63 empty bands): 11 min on 16 vCPUs (Intel Xeon).", "r²SCAN single point with independent-particle optics (8 atoms, 4×4×4 k-mesh, 63 empty bands, k·p interpolation between the k-points): 3.7 min on 4 vCPUs (Intel Xeon).", "Together these used 45 vCPU-hours."]}}